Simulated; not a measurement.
{"formula": "YAl2B28", "space_group": "P1", "property": "relaxed structure and formation energy", "method": {"name": "r²SCAN", "program": "dft", "known_error": "On alloys and other crystals with few anions or none in our tests, it missed measured formation enthalpies by 0.05 eV per atom and volumes by 1.5% on average. Its competing phases and elements may have used any of our builds. Put on one zero, their energies agreed within 0.13 meV per atom in nine of ten, but about one magnetic run in fifty ended in another state."}, "notes": ["A learned potential took the relaxation's first steps, and DFT finished it. No distortion of lower symmetry was looked for, except any that an order of spins or orbitals brings, so the crystal may be unstable against one.", "The hull is built from a list of measured and predicted phases of these elements, in the same method. Most of those were relaxed by a learned potential and then loosely by DFT, which in a few left the potential's cell as it was.", "In our tests the cohesive energies of 22 transition metals missed by 0.4 eV per atom on average, and a compound carries its elements' errors in proportion.", "A label such as Y1 counts that element's sites, in the structure's order.", "The formation energy is relative to hcp Y (ferromagnetic in r²SCAN, unlike the real metal; the moments lower that metal by about 40 meV per Y atom), fcc Al and α-rhombohedral B.", "In an intermetallic compound, boride, carbide or silicide of a transition metal, the gap in r²SCAN can be too wide as well as too narrow."], "caution": "Some of these results are doubtful; see the notes after them.", "structure": {"cell": {"a": 7.227, "b": 7.249, "c": 10.932, "alpha": 103.43, "beta": 100.67, "gamma": 111.29}, "sites": [["Y", "1a", -0.0007, -0.0007, -0.0007], ["Y", "1a", 0.2007, 0.4984, 0.2992], ["Al", "1a", 0.5711, 0.202, 0.6298], ["Al", "1a", 0.5949, 0.4859, 0.8881], ["Al", "1a", 0.6121, 0.7667, 0.1566], ["Al", "1a", 0.9512, 0.4698, 0.5153], ["B", "1a", 0.2022, 0.6071, 0.7824], ["B", "1a", 0.1977, 0.1057, 0.2831], ["B", "1a", 0.2022, 0.2617, 0.4455], ["B", "1a", 0.2039, 0.7635, 0.9433], ["B", "1a", 0.2198, 0.1201, 0.5576], ["B", "1a", 0.221, 0.3717, 0.806], ["B", "1a", 0.2252, 0.6204, 0.0612], ["B", "1a", 0.2236, 0.8741, 0.3079], ["B", "1a", 0.2307, 0.3756, 0.9745], ["B", "1a", 0.2351, 0.8781, 0.4747], ["B", "1a", 0.3532, 0.6162, 0.9376], ["B", "1a", 0.3562, 0.1172, 0.4334], ["B", "1a", 0.3682, 0.2854, 0.7178], ["B", "1a", 0.3751, 0.689, 0.6929], ["B", "1a", 0.3826, 0.5296, 0.5379], ["B", "1a", 0.3749, 0.1906, 0.193], ["B", "1a", 0.3779, 0.0287, 0.0335], ["B", "1a", 0.3763, 0.7958, 0.2231], ["B", "1a", 0.399, 0.2901, 0.0582], ["B", "1a", 0.4045, 0.7935, 0.5598], ["B", "1a", 0.5198, 0.5296, 0.6877], ["B", "1a", 0.5131, 0.0292, 0.1907], ["B", "1a", 0.5603, 0.1982, 0.9757], ["B", "1a", 0.5602, 0.453, 0.2287], ["B", "1a", 0.5622, 0.9493, 0.728], ["B", "1a", 0.5707, 0.7035, 0.4811], ["B", "1a", 0.5683, 0.1862, 0.8172], ["B", "1a", 0.5723, 0.698, 0.3217], ["B", "1a", 0.6196, 0.7907, 0.9684], ["B", "1a", 0.6312, 0.7819, 0.8066], ["B", "1a", 0.6248, 0.2897, 0.4677], ["B", "1a", 0.6308, 0.033, 0.0595], ["B", "1a", 0.6421, 0.5354, 0.5614], ["B", "1a", 0.6282, 0.2814, 0.3093], ["B", "1a", 0.6754, 0.4516, 0.0978], ["B", "1a", 0.6866, 0.9552, 0.5987], ["B", "1a", 0.7911, 0.1907, 0.2289], ["B", "1a", 0.8025, 0.6964, 0.7294], ["B", "1a", 0.8145, 0.4556, 0.2538], ["B", "1a", 0.8222, 0.6888, 0.0691], ["B", "1a", 0.8188, 0.2937, 0.0945], ["B", "1a", 0.8219, 0.192, 0.5659], ["B", "1a", 0.8234, 0.9557, 0.7515], ["B", "1a", 0.829, 0.7963, 0.5951], ["B", "1a", 0.8414, 0.3679, 0.8488], ["B", "1a", 0.8388, 0.8665, 0.3533], ["B", "1a", 0.9608, 0.1072, 0.3129], ["B", "1a", 0.9678, 0.6113, 0.8126], ["B", "1a", 0.9715, 0.1093, 0.4802], ["B", "1a", 0.9734, 0.3659, 0.7272], ["B", "1a", 0.9759, 0.6096, 0.9792], ["B", "1a", 0.9736, 0.865, 0.23], ["B", "1a", 0.9944, 0.2223, 0.8417], ["B", "1a", 0.9923, 0.7235, 0.3434], ["B", "1a", 0.9961, 0.3803, 0.0039], ["B", "1a", 0.9971, 0.878, 0.5039]], "relaxed_in": "r²SCAN", "before_relaxation": {"source": "a guess, made by putting other elements into another crystal's structure, and relaxing or resizing it with learned potentials", "space_group": "P1", "cell": {"a": 7.232, "b": 7.246, "c": 10.957, "alpha": 103.28, "beta": 100.91, "gamma": 111.11}, "sites": [["Y", "1a", 0, 0, 0], ["Y", "1a", 0.2083, 0.4929, 0.2864], ["Al", "1a", 0.552, 0.1756, 0.6214], ["Al", "1a", 0.5824, 0.4771, 0.8929], ["Al", "1a", 0.6316, 0.7945, 0.1657], ["Al", "1a", 0.9377, 0.5251, 0.5873], ["B", "1a", 0.1992, 0.6066, 0.7832], ["B", "1a", 0.1998, 0.1038, 0.2823], ["B", "1a", 0.2007, 0.2616, 0.4447], ["B", "1a", 0.2033, 0.7656, 0.9441], ["B", "1a", 0.2195, 0.1187, 0.556], ["B", "1a", 0.221, 0.3711, 0.8069], ["B", "1a", 0.2252, 0.6211, 0.0605], ["B", "1a", 0.2275, 0.8737, 0.3075], ["B", "1a", 0.2302, 0.3757, 0.9754], ["B", "1a", 0.2348, 0.8742, 0.4725], ["B", "1a", 0.3523, 0.6158, 0.9373], ["B", "1a", 0.355, 0.1176, 0.4329], ["B", "1a", 0.3675, 0.286, 0.7157], ["B", "1a", 0.371, 0.6888, 0.6898], ["B", "1a", 0.3765, 0.5278, 0.5347], ["B", "1a", 0.3777, 0.1915, 0.1939], ["B", "1a", 0.3788, 0.0304, 0.0326], ["B", "1a", 0.3811, 0.7981, 0.2225], ["B", "1a", 0.3992, 0.2914, 0.0595], ["B", "1a", 0.4028, 0.7907, 0.5566], ["B", "1a", 0.5135, 0.5282, 0.6882], ["B", "1a", 0.5159, 0.033, 0.1905], ["B", "1a", 0.5612, 0.1992, 0.9761], ["B", "1a", 0.5621, 0.4524, 0.2288], ["B", "1a", 0.5616, 0.948, 0.7268], ["B", "1a", 0.5693, 0.7043, 0.4792], ["B", "1a", 0.5699, 0.1859, 0.816], ["B", "1a", 0.5766, 0.6994, 0.321], ["B", "1a", 0.617, 0.7877, 0.9691], ["B", "1a", 0.6294, 0.7827, 0.8077], ["B", "1a", 0.6312, 0.2925, 0.4696], ["B", "1a", 0.6325, 0.0339, 0.0584], ["B", "1a", 0.6322, 0.5355, 0.5604], ["B", "1a", 0.6342, 0.2839, 0.3107], ["B", "1a", 0.6762, 0.4514, 0.0987], ["B", "1a", 0.6858, 0.954, 0.5991], ["B", "1a", 0.7951, 0.1926, 0.2289], ["B", "1a", 0.7966, 0.6954, 0.7295], ["B", "1a", 0.8173, 0.4543, 0.2532], ["B", "1a", 0.8184, 0.6873, 0.0693], ["B", "1a", 0.8194, 0.2925, 0.0942], ["B", "1a", 0.8222, 0.1955, 0.5655], ["B", "1a", 0.8218, 0.9562, 0.7528], ["B", "1a", 0.8256, 0.7965, 0.5946], ["B", "1a", 0.8392, 0.3681, 0.8506], ["B", "1a", 0.844, 0.8667, 0.3547], ["B", "1a", 0.9642, 0.1078, 0.3129], ["B", "1a", 0.9645, 0.6106, 0.8141], ["B", "1a", 0.9728, 0.1117, 0.4805], ["B", "1a", 0.9742, 0.3622, 0.7315], ["B", "1a", 0.9749, 0.6118, 0.9806], ["B", "1a", 0.9765, 0.8639, 0.23], ["B", "1a", 0.9945, 0.2214, 0.8426], ["B", "1a", 0.9957, 0.7188, 0.3423], ["B", "1a", 0.9967, 0.3809, 0.0047], ["B", "1a", 0.9997, 0.8746, 0.5034]]}}, "values": {"formation_energy_eV_per_atom": -0.168, "energy_above_hull_meV_per_atom": 0, "cohesive_energy_eV_per_atom": 6.12, "band_gap_eV": 0.16, "density_g_per_cm3": 2.99, "volume_Å3_per_atom": 7.99, "magnetic_order": "none", "dimensions_of_bonding": 3, "is_polar": true, "nearest_neighbours_Å": {"B–B": 1.72, "Al–B": 2.02, "Y–B": 2.48}, "neighbours": {"Y1 and Y2": "18 B at 2.48 to 3.06 Å [2 more B at 3.42 to 3.52 Å]", "Al1": "14 B at 2.07 to 2.61 Å", "Al2 and Al3": "12 B at 2.02 to 2.51 Å [more B from 2.70 Å]", "Al4": "6 B (2 at 2.13 to 2.14 and 4 at 2.56 to 2.61 Å, the nearest two 57° apart) [5 more B at 2.81 to 2.89 Å]", "B1, B14, B44 and B56": "6 B at 1.74 to 1.85 Å", "B2, B16, B41 and B55": "6 B at 1.77 to 1.87 Å and 2 Y at 2.75 to 3.06 Å", "B3, B4, B8, B9, B15, B17, B19, B26, B37, B39, B43, B47, B53 and B54": "6 B at 1.73 to 1.87 Å and 1 Y at 2.61 to 2.81 Å", "B5, B6, B12, B22, B23, B25, B36 and B46": "6 B at 1.73 to 1.85 Å and 1 Al at 2.20 to 2.44 Å", "B7, B10, B20, B24, B30, B32, B51 and B52": "6 B at 1.77 to 1.85 Å, 1 Al at 2.36 to 2.61 Å and 1 Y at 2.71 to 2.95 Å", "B11, B21, B35 and B45": "6 B at 1.75 to 1.86 Å and 2 Al at 2.28 to 2.49 Å", "B13, B27, B31 and B42": "4 B (3 at 1.72 to 1.85 and 1 at 2.05 to 2.08 Å) and 2 Al at 2.04 to 2.14 Å", "B18 and B28": "4 B (3 at 1.73 to 1.79 and 1 at 2.05 Å), 1 Al at 2.02 to 2.03 Å and 1 Y at 2.48 to 2.49 Å", "B29 and B40": "4 B (3 at 1.77 to 1.80 and 1 at 2.11 Å), 2 Al at 2.11 Å and 1 Y at 2.52 Å", "B33 and B50": "6 B at 1.77 to 1.83 Å and 2 Al at 2.56 to 2.60 Å", "B34 and B49": "6 B at 1.72 to 1.83 Å and 1 Al at 2.59 to 2.61 Å", "B38 and B48": "6 B at 1.74 to 1.86 Å and 1 Y at 2.95 to 2.97 Å"}, "shortest_distances_of_other_pairs_Å": {"Al–Al": 3.02, "Y–Al": 3.23, "Y–Y": 3.85}, "lowest_mixture_of_other_formulas": [{"formula": "Al3B28", "space_group": "P1", "share_of_atoms": 0.667, "formation_energy_eV_per_atom": -0.039, "structure_is_by_analogy": true}, {"formula": "YB12", "space_group": "Fm-3m", "share_of_atoms": 0.28, "formation_energy_eV_per_atom": -0.265, "structure_is_from": "the Materials Project"}, {"formula": "YB4", "space_group": "P4/mbm", "share_of_atoms": 0.054, "formation_energy_eV_per_atom": -0.66, "structure_is_from": "the Materials Project"}], "energy_above_that_mixture_meV_per_atom": -33}, "notes_on_the_results": {"notes": ["The crystal's relaxation moved far from the starting structure.", "No lower state came from starting with parallel spins.", "Whether the band gap is direct is left open, since the calculated cell is nearly 2 copies of a smaller one, whose bands it folds together."]}, "run_times": {"relaxation_and_ground_state": ["The learned potential PET-MAD, first guess at the structure, which DFT may not use (62 atoms): 17 s on 4 vCPUs (AMD EPYC).", "r²SCAN single point, 7 runs (62 atoms): from 22 s (75 k-points, light settings) to 1.7 min (192 k-points, spin-polarised) on 16 vCPUs (AMD EPYC), summing to 5.0 min.", "r²SCAN relaxation, 2 runs (62 atoms, 100 k-points, 8 steps): 66 s and 2.5 min (spin-polarised) on 16 vCPUs (AMD EPYC).", "r²SCAN single point with band energies, 3 runs (62 atoms, 60 k-points): from 25 s (bands at 15 k-points) to 76 s (bands at 190 k-points) on 16 vCPUs (AMD EPYC), summing to 2.6 min.", "Together these used 3.0 vCPU-hours."]}}